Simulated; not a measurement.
{"formula": "CrNbO4", "space_group": "C2/m", "property": "effective masses", "method": {"name": "r²SCAN+U without spin–orbit coupling or phonons, as the bare bands' conductivity masses, averaged over each edge's carriers at 300 K", "program": "The DFT code and BoltzTraP2 26.3.1", "known_error": "We have no test on magnets, whose masses depend strongly on the functional and the U."}, "notes": ["A carrier's mass is the harmonic mean over directions.", "The distance to the next band is the least at one k-point, among the states within 0.1 eV of the edge.", "The moments are held in their order, which a real crystal may have lost at 300 K. Another order, even of nearly the same energy, can halve or double a heavy mass.", "Values are capped at 50 mₑ. A heavier mass is only rough, and the interpolation's noise can make it far too light.", "These masses can depend strongly on the U, and with the same U two codes differed by a quarter in one of our tests. Real carriers in such a crystal may hop as small polarons, which are left out.", "The remaining notes are on the crystal's structure and ground state.", "In our tests on oxides, the gap in r²SCAN with a U missed measured ones by 0.5 eV on average, and was about as often too wide as too narrow.", "r²SCAN+U can choose the wrong magnetic order, or give one to a crystal that really has none."], "values": {"electron_mass_mₑ": 1.9, "electron_masses_by_direction_mₑ": {"along b": 1.1, "at 35° from the normal to the bc plane": 2.4, "at 35° from c": 5.4}, "electron_density_of_states_mass_mₑ": 2.3, "effective_density_of_conduction_states_at_300_K_per_cm3": 8.6e+19, "distance_to_the_next_conduction_band_of_its_spin_eV": 0.03, "hole_mass_mₑ": 1.6, "hole_masses_by_direction_mₑ": {"along b": 0.68, "along a": 2.4, "normal to the ab plane": "over 50"}, "hole_density_of_states_mass_mₑ": 2.3, "effective_density_of_valence_states_at_300_K_per_cm3": 8.9e+19, "distance_to_the_next_valence_band_of_its_spin_eV": 0.27}, "structure": {"cell": {"a": 12.337, "b": 3.871, "c": 6.605, "beta": 107.78}, "sites": [["Cr", "4i", 0.204, 0, 0.32], ["Nb", "4i", 0.1044, 0, 0.7305], ["O", "4i", 0.0545, 0, 0.3624], ["O", "4i", 0.1423, 0, 0.0143], ["O", "4i", 0.2606, 0, 0.643], ["O", "4i", 0.3631, 0, 0.3008]], "relaxed_in": "r²SCAN+U (U = 1 eV on Cr)", "starting_structure": "a calculated one from the Open Quantum Materials Database"}, "ground_state": {"method": "r²SCAN+U", "program": "dft", "energy_above_hull_meV_per_atom": 0, "magnetic_order": "antiferromagnetic"}, "notes_on_the_results": {"notes": ["Holes: 0.68 mₑ along b, 2.40 along a and 130 normal to the ab plane, with a harmonic mean of 1.59. Their density-of-states mass, with all bands and valleys, is 2.32 mₑ. At the edge's own wavevector, the next band of its spin lies 0.36 eV lower. Among the states within 0.1 eV of the edge, that vertical distance falls to about 0.27 eV.", "The magnetic cell is twice as large as the crystal's primitive cell. That folds the bands, so the next band can be the same one, brought from another wavevector."]}, "run_times": {"this_property": ["r²SCAN+U single point with band energies, 5 runs (24 atoms, 144 k-points, spin-polarised): from 34 s (bands at 253 k-points) to 70 s (bands at 320 k-points) on 16 vCPUs, summing to 4.2 min.", "BoltzTraP2, band interpolation and Boltzmann transport (24 atoms, 18 bands, 551 irreducible k-points): 12 s on 4 vCPUs (AMD EPYC).", "Together these used 69 vCPU-minutes."]}}